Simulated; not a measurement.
{"formula": "Rb3ZnH5", "space_group": "I4/mcm", "property": "refractive index and optical absorption", "method": {"name": "r²SCAN by independent particles, moved to HSE06's gap, without excitons, local fields, phonons or spin–orbit coupling", "program": "dft", "known_error": "In our tests on 54 crystals with direct gaps over 1.2 eV, it missed the refractive index measured below the gap by 3% on average, while Abbe numbers were about a quarter too high, and absorption near the edge was often only half the measured."}, "notes": ["Coordinates of k are in the reciprocal axes of the conventional cell.", "The remaining notes are on the crystal's structure and ground state.", "The gap in r²SCAN is typically 20 to 30% too narrow, by our tests."], "values": {"refractive_index_at_long_wavelengths": 1.68, "electronic_permittivity": 2.84, "refractive_index_at_589_nm": 1.73, "refractive_index_at_589_nm_by_polarisation": {"across c": 1.72, "along c": 1.74}, "birefringence_at_long_wavelengths": 0.014, "birefringence_at_589_nm": 0.016, "abbe_number": 24, "onset_of_direct_absorption_at_1_per_μm_eV": 4.4, "onset_above_band_gap_eV": 0.08, "onset_of_direct_absorption_at_10_per_μm_eV": 5.4, "direct_absorption_at_589_nm_per_μm": 0, "efficiency_of_an_ideal_solar_cell_0.5_μm_thick_by_direct_absorption_percent": 0.0}, "structure": {"cell": {"a": 7.833, "c": 11.616}, "sites": [["Rb", "4a", 0, 0, 0.25], ["Rb", "8h", 0.1787, 0.6787, 0], ["Zn", "4b", 0, 0.5, 0.25], ["H", "4c", 0, 0, 0], ["H", "16l", 0.1201, 0.6201, 0.334]], "relaxed_in": "r²SCAN", "starting_structure": "a calculated one from the Materials Project"}, "ground_state": {"method": "r²SCAN", "program": "dft", "energy_above_hull_meV_per_atom": 0, "magnetic_order": "none"}, "notes_on_the_results": {"notes": ["Every transition is moved up by 0.59 eV, which makes the least direct gap 4.39 eV, as in HSE06. The band gap in HSE06 is 4.32 eV, and without phonons nothing is absorbed between the two.", "The transition across r²SCAN's least direct gap, at a point near k = (0.06, 0.06, 0), is weak: its Kane energy 2|p|²/m is 0.44 eV, as a mean over polarisations (0.67 across c and 0.00 along c). The first transition at that point whose mean Kane energy is 1 eV or more lies 0.14 eV higher.", "Some polarisation reaches 1 per μm at 4.39 eV, and at 4.52 eV all of them do, a spread of 0.13 eV. By axis, it is first reached at 4.39 eV across c and 4.52 eV along c.", "Up to 11 eV, the mean ε₂, smoothed, has peaks of 5.0 at 6.2 eV and 3.4 at 8.0 eV.", "The onsets share the error of HSE06's gap. In our tests on crystals other than halides to which it gave 4 to 6 eV, HSE06 missed 14 measured band gaps by 0.4 eV on average, nearly always too narrow, and 28 edges of absorption by as much, either way."]}, "run_times": {"this_property": ["HSE06 single point with band energies (18 atoms, 16 k-points, bands at 2 k-points): 11 s on 16 vCPUs (Intel Xeon).", "r²SCAN single point with independent-particle optics, 2 runs (18 atoms, 75 k-points): 12 s (1 k-point for the optics, 37 empty bands) and 86 s (69 empty bands) on 4 vCPUs (AMD EPYC).", "Together these used 9.5 vCPU-minutes."]}}